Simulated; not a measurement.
{"material": "amorphous SiO₂/largely crystalline HfO₂ with an oxide layer of 75% Ce and 25% Tc", "family": "dipole layers between amorphous silica and largely crystalline hafnia", "design": {"dopant": "Ce", "codopant": "Tc", "share": 25}, "added_cations_1e14_per_cm2": {"Ce": 5.44, "Tc": 1.81}, "method": "Learned potentials made this structure. NEP89 quenched the two films, and PET-MAD relaxed them, and then, with every mass set to 25 u, melted the middle of the stack at 5000 K, held it at 3200 K for 4.5 ps, cooled it to 1400 K in 9 ps and then to 100 K, and relaxed it. r²SCAN at 500 eV (PAW, Γ point, dipole correction) then relaxed it for up to 12 steps, towards 0.12 eV/Å. Atoms tagged 0 stayed where the potentials put them, and those tagged 2 moved as one body. The undoped stacks' and crystalline oxides' values were calculated beforehand in the DFT code, with the same PAW files. A threshold shift is the vacuum step of a blank, which is the same stack with a layer of HfO₂, less this stack's. In trials with Tc alone, no chain of bonds joined the silica to the hafnia in 8 of 11 cells. The shift of such a cell is that of two separate faces with the oxide between them, and not of a bonded gate stack.", "check_against_measurements": "This method missed its check: for six elements, differences between mean shifts were 0.32 V off, where 0.25 was allowed and predicting no change gives 0.44. That supports a large change's direction, and not its size. The other quantities are unchecked. No measured shift was compared for Ce. No measured shift was compared for Tc.", "limits": "There is no silicon channel, gate metal or fixed charge, and the layer was put at the interface by hand. The potentials have no explicit long-range electrostatics. PET-MAD's energies favour large dipoles more than r²SCAN's do, so it probably exaggerates differences between layers. The slab's free faces can set its gap. The melt's height is fixed by an assumed volume for each oxide, which the added thickness mostly repeats.", "note": "This is one small glass. Its step scatters from glass to glass by 0.6 to 1.2 V, depending on the layer, so only the mean of many is a prediction. A state's shares are as the DFT code divides it among the atoms, and another division would give other shares.", "zero_of_the_shifts": "The blank only adds HfO₂ to HfO₂, which should shift nothing, yet its vacuum step lies 0.26 ± 0.05 V from that of the stack with no layer, for an unknown cause. So the zero of these shifts is unsure by about that much, and those from the blank were mostly more negative than the measured ones.", "threshold_shift_of_all_cells_V": {"mean": -0.52, "standard_error": 0.061, "cells": 114, "mean_from_the_stack_with_no_layer": -0.253}, "r2SCAN": {"vacuum_step_hafnia_less_silica_eV": -0.743, "slab_gap_eV": 1.122, "highest_filled_state_shares": {"O": 0.95, "Si": 0.0, "Hf": 0.04, "Tc": 0.0, "Ce": 0.0}, "lowest_empty_state_shares": {"O": 0.05, "Si": 0.0, "Hf": 0.0, "Tc": 0.01, "Ce": 0.94}, "threshold_shift_V": -0.685, "largest_force_left_eV_per_angstrom": 0.14, "dopants": {"Ce": {"effective_coordination_number": 4.83, "oxygen_bond_angstrom": 2.227, "share_of_its_oxygens_on_Si": 0.48, "share_of_its_oxygens_on_Hf": 0.52}, "Tc": {"effective_coordination_number": 4.11, "oxygen_bond_angstrom": 1.747, "share_of_its_oxygens_on_Si": 0.22, "share_of_its_oxygens_on_Hf": 0.0}}, "Si_O_Si_bridges": 39, "oxygens_on_one_Si": 18, "O_O_bonds": 0}, "structure_from_the_learned_potentials": {"cell_angstrom": [10.5, 10.5, 30.0], "elements": "O Si Si Si O O O Si O O O Si Si O Si O Si Si Si O Si O O Si O O O Si Si O O O O O Si O O Si O O Si O O O O Si O O Si O O O O Si O Si O O O Si Si O O Si O O O O O O O O O O O O O O O Hf O O O Hf O O O Hf O O Hf O Hf O O O O Hf O O O Hf O O Hf O O Hf Hf Hf O O O Hf O Hf O O O O O Hf Hf Hf Hf O O O Hf Hf O O Hf O O O Hf Hf Hf O Hf O O O Tc Ce O Ce O O O O O O Ce O O Ce O O O O O O Tc Ce O O O Ce O", "tags": "001111000001101110010001101001100011101001111100110101001111100011011110122121111112121212212111211222211221211221212212121221111222122211212221111111111111111111111111111", "positions_angstrom": [[3.377, 3.662, 5.77], [4.443, 4.417, 6.754], [7.1, 6.498, 8.998], [0.77, 2.816, 10.524], [7.228, 7.478, 12.582], [4.341, 3.895, 16.489], [4.053, 10.207, 8.218], [3.452, 9.07, 7.216], [10.32, 10.194, 5.583], [0.429, 7.787, 6.867], [9.6, 4.135, 7.081], [3.453, 9.114, 12.043], [4.722, 0.217, 9.577], [0.727, 4.237, 5.126], [0.236, 0.847, 16.401], [1.489, 6.91, 14.429], [0.702, 7.777, 11.232], [1.226, 7.245, 8.215], [0.24, 4.218, 8.2], [4.962, 6.116, 17.445], [5.361, 7.169, 6.698], [0.87, 9.965, 8.038], [9.397, 2.346, 5.093], [8.143, 8.106, 11.438], [8.27, 1.676, 10.741], [4.699, 8.564, 6.312], [9.044, 10.342, 9.184], [9.644, 3.925, 5.494], [10.428, 0.563, 8.713], [1.875, 8.75, 11.768], [6.349, 0.267, 9.479], [4.219, 6.012, 6.631], [7.773, 5.666, 7.726], [6.551, 6.678, 5.706], [3.81, 5.472, 16.455], [4.116, 1.694, 9.69], [10.272, 3.736, 9.623], [0.819, 9.331, 6.538], [10.381, 2.882, 11.897], [2.749, 7.837, 8.053], [1.814, 3.294, 5.973], [7.665, 3.818, 11.868], [9.911, 6.34, 16.545], [8.097, 9.496, 16.912], [2.392, 4.458, 13.516], [4.296, 9.142, 16.41], [6.019, 4.172, 6.361], [0.948, 5.666, 8.311], [7.817, 0.244, 10.175], [4.194, 9.721, 10.738], [9.992, 1.498, 7.46], [9.743, 8.069, 11.839], [1.41, 1.772, 5.562], [3.854, 3.27, 9.764], [2.364, 9.515, 6.087], [7.235, 5.285, 6.216], [1.024, 6.209, 11.747], [0.725, 1.307, 9.906], [0.664, 7.782, 9.639], [8.728, 2.577, 12.004], [6.252, 4.558, 11.43], [4.112, 3.984, 8.278], [5.928, 7.349, 8.226], [10.37, 1.303, 5.879], [4.915, 3.797, 10.869], [0.14, 4.289, 18.734], [1.483, 3.366, 7.571], [8.028, 7.502, 9.897], [8.57, 1.831, 13.418], [10.288, 10.48, 15.096], [2.303, 3.396, 10.406], [8.346, 4.826, 5.1], [10.212, 1.511, 19.278], [3.374, 5.334, 23.09], [10.373, 0.083, 23.087], [4.014, 2.247, 14.385], [6.873, 7.861, 22.9], [8.515, 3.896, 20.518], [0.617, 7.136, 18.928], [3.353, 8.295, 20.815], [7.238, 9.354, 19.49], [1.534, 6.582, 21.253], [5.505, 1.469, 12.319], [10.374, 3.86, 24.476], [1.64, 1.405, 21.271], [8.622, 2.566, 24.847], [0.965, 10.353, 17.472], [1.623, 1.196, 23.369], [3.542, 10.326, 13.15], [5.122, 7.818, 24.855], [3.374, 3.858, 24.472], [8.657, 1.46, 21.358], [5.125, 1.196, 23.37], [5.398, 3.89, 20.521], [6.924, 6.28, 15.323], [7.977, 3.88, 16.19], [3.372, 2.607, 22.886], [5.38, 0.012, 19.44], [5.018, 1.385, 21.078], [1.627, 5.006, 24.906], [3.373, 0.08, 23.084], [8.623, 6.452, 23.387], [1.623, 2.566, 24.84], [6.764, 6.625, 19.136], [8.649, 0.195, 18.638], [8.624, 10.263, 24.903], [10.374, 5.336, 23.094], [6.846, 7.846, 20.773], [10.372, 9.116, 24.482], [10.476, 7.893, 20.741], [3.311, 9.895, 19.483], [5.123, 2.565, 24.842], [10.366, 2.611, 22.888], [4.985, 5.579, 19.491], [5.124, 5.005, 24.905], [1.73, 5.425, 19.474], [10.364, 7.863, 22.901], [8.621, 7.82, 24.862], [1.534, 9.186, 21.077], [6.872, 2.609, 22.887], [2.257, 5.629, 16.978], [8.623, 1.199, 23.372], [7.014, 2.655, 20.776], [5.126, 6.448, 23.383], [6.875, 3.858, 24.475], [5.201, 9.122, 20.983], [5.187, 6.616, 21.258], [1.554, 3.937, 20.902], [5.625, 7.036, 13.787], [3.374, 9.114, 24.479], [6.875, 5.334, 23.092], [1.625, 10.261, 24.9], [10.211, 2.886, 20.716], [5.122, 10.261, 24.901], [1.621, 7.82, 24.854], [8.625, 5.007, 24.907], [1.366, 0.186, 19.623], [3.29, 2.762, 20.618], [6.874, 9.114, 24.481], [4.044, 0.107, 15.786], [1.624, 6.449, 23.384], [6.874, 0.081, 23.087], [3.371, 7.859, 22.898], [8.671, 7.065, 21.228], [4.946, 0.892, 13.796], [0.933, 7.696, 16.815], [7.772, 9.689, 11.391], [6.223, 4.073, 15.105], [6.566, 5.49, 10.14], [1.057, 2.248, 16.215], [6.348, 1.837, 15.021], [2.462, 1.859, 18.994], [7.1, 1.371, 19.193], [10.279, 4.81, 14.133], [3.329, 1.964, 16.944], [5.235, 9.153, 17.759], [9.212, 1.376, 16.888], [6.866, 7.581, 17.086], [5.305, 8.255, 15.472], [2.894, 8.362, 16.617], [4.834, 1.442, 18.09], [6.16, 10.094, 14.042], [4.207, 7.832, 12.62], [3.358, 6.838, 19.453], [1.146, 5.558, 13.448], [9.99, 4.119, 16.769], [3.382, 4.279, 19.16], [4.265, 5.836, 14.936], [9.966, 9.506, 19.633], [8.145, 0.443, 14.975], [5.809, 5.156, 12.882]]}, "structure_after_r2SCAN": {"cell_angstrom": [10.5, 10.5, 30.0], "elements": "O Si Si Si O O O Si O O O Si Si O Si O Si Si Si O Si O O Si O O O Si Si O O O O O Si O O Si O O Si O O O O Si O O Si O O O O Si O Si O O O Si Si O O Si O O O O O O O O O O O O O O O Hf O O O Hf O O O Hf O O Hf O Hf O O O O Hf O O O Hf O O Hf O O Hf Hf Hf O O O Hf O Hf O O O O O Hf Hf Hf Hf O O O Hf Hf O O Hf O O O Hf Hf Hf O Hf O O O Tc Ce O Ce O O O O O O Ce O O Ce O O O O O O Tc Ce O O O Ce O", "tags": "001111000001101110010001101001100011101001111100110101001111100011011110122121111112121212212111211222211221211221212212121221111222122211212221111111111111111111111111111", "positions_angstrom": [[3.377, 3.662, 5.77], [4.443, 4.417, 6.754], [7.098, 6.487, 8.972], [0.756, 2.81, 10.524], [7.423, 7.256, 12.486], [4.578, 3.791, 16.126], [4.053, 10.207, 8.218], [3.452, 9.07, 7.216], [10.32, 10.194, 5.583], [0.429, 7.787, 6.867], [9.6, 4.135, 7.081], [3.609, 8.979, 11.952], [4.732, 0.263, 9.555], [0.727, 4.237, 5.126], [0.448, 0.814, 16.138], [1.613, 6.828, 14.335], [0.758, 7.806, 11.204], [1.226, 7.245, 8.215], [0.24, 4.218, 8.2], [5.295, 5.919, 17.188], [5.361, 7.169, 6.698], [0.87, 9.965, 8.038], [9.397, 2.346, 5.093], [8.227, 7.994, 11.337], [8.341, 1.378, 11.203], [4.699, 8.564, 6.312], [9.018, 10.425, 9.22], [9.644, 3.925, 5.494], [10.428, 0.563, 8.713], [2.008, 8.667, 11.743], [6.354, 0.475, 9.501], [4.219, 6.012, 6.631], [7.773, 5.666, 7.726], [6.551, 6.678, 5.706], [4.063, 5.363, 16.236], [4.001, 1.68, 9.677], [10.251, 3.705, 9.606], [0.819, 9.331, 6.538], [10.383, 2.903, 11.909], [2.749, 7.837, 8.053], [1.814, 3.294, 5.973], [7.754, 3.81, 11.374], [10.126, 6.247, 16.446], [8.379, 9.425, 16.68], [2.46, 4.402, 13.357], [4.617, 8.978, 16.244], [6.019, 4.172, 6.361], [0.948, 5.666, 8.311], [7.786, 0.215, 10.242], [4.284, 9.711, 10.69], [9.992, 1.498, 7.46], [9.809, 8.199, 11.776], [1.41, 1.772, 5.562], [3.814, 3.263, 9.744], [2.364, 9.515, 6.087], [7.235, 5.285, 6.216], [0.979, 6.201, 11.687], [0.724, 1.305, 9.91], [0.682, 7.814, 9.62], [8.721, 2.687, 12.06], [6.274, 4.505, 11.281], [4.112, 3.984, 8.278], [5.928, 7.349, 8.226], [10.37, 1.303, 5.879], [4.91, 3.742, 10.828], [0.498, 4.098, 18.584], [1.483, 3.366, 7.571], [8.19, 7.336, 9.825], [8.376, 2.518, 13.628], [10.348, 10.685, 14.756], [2.272, 3.428, 10.393], [8.346, 4.826, 5.1], [10.584, 1.317, 19.06], [3.744, 5.124, 22.841], [10.743, -0.127, 22.838], [3.875, 2.002, 14.263], [7.243, 7.652, 22.651], [8.902, 3.692, 20.31], [0.966, 6.903, 18.728], [3.704, 8.099, 20.582], [7.623, 9.18, 19.289], [1.912, 6.399, 21.008], [5.522, 1.452, 12.276], [10.744, 3.65, 24.227], [2.002, 1.195, 21.019], [8.992, 2.357, 24.598], [1.159, 10.196, 17.092], [1.993, 0.987, 23.12], [3.762, 10.077, 13.158], [5.493, 7.609, 24.606], [3.744, 3.649, 24.223], [9.02, 1.213, 21.077], [5.495, 0.986, 23.121], [5.78, 3.683, 20.248], [7.178, 6.116, 15.094], [8.172, 3.82, 16.372], [3.742, 2.398, 22.637], [5.733, -0.156, 19.229], [5.39, 1.18, 20.863], [1.997, 4.797, 24.657], [3.743, -0.129, 22.835], [8.994, 6.242, 23.138], [1.993, 2.356, 24.591], [7.121, 6.47, 18.86], [9.012, 0.039, 18.48], [8.994, 10.053, 24.654], [10.744, 5.126, 22.845], [7.205, 7.655, 20.543], [10.743, 8.906, 24.233], [10.842, 7.697, 20.528], [3.647, 9.704, 19.226], [5.494, 2.355, 24.593], [10.736, 2.402, 22.64], [5.367, 5.378, 19.232], [5.494, 4.796, 24.656], [2.127, 5.218, 19.253], [10.735, 7.653, 22.652], [8.991, 7.61, 24.613], [1.89, 8.996, 20.845], [7.242, 2.4, 22.638], [2.534, 5.477, 16.841], [8.993, 0.99, 23.123], [7.393, 2.464, 20.546], [5.496, 6.238, 23.134], [7.245, 3.649, 24.226], [5.547, 8.922, 20.732], [5.578, 6.399, 20.999], [1.977, 3.734, 20.677], [5.757, 6.9, 13.614], [3.744, 8.905, 24.23], [7.246, 5.125, 22.843], [1.995, 10.052, 24.652], [10.61, 2.69, 20.502], [5.492, 10.052, 24.652], [1.991, 7.61, 24.605], [8.995, 4.798, 24.658], [1.715, -0.01, 19.398], [3.689, 2.545, 20.359], [7.244, 8.904, 24.232], [4.323, -0.04, 15.705], [1.994, 6.239, 23.135], [7.244, -0.128, 22.838], [3.741, 7.65, 22.649], [9.032, 6.876, 20.966], [5.02, 0.817, 13.745], [1.228, 7.588, 16.71], [7.566, 9.454, 11.201], [6.616, 3.995, 14.966], [6.384, 5.586, 10.09], [1.291, 2.201, 16.044], [6.248, 1.801, 15.044], [2.725, 1.69, 18.752], [7.438, 1.193, 18.948], [10.365, 4.77, 14.086], [3.638, 1.888, 16.784], [5.598, 8.977, 17.561], [9.471, 1.335, 16.766], [7.232, 7.458, 16.874], [5.645, 8.176, 15.245], [3.239, 8.163, 16.442], [5.12, 1.373, 18.021], [6.481, 10.16, 13.913], [4.391, 7.658, 12.369], [3.739, 6.631, 19.226], [1.212, 5.499, 13.35], [10.23, 4.002, 16.683], [3.768, 4.059, 18.882], [4.371, 5.869, 14.739], [10.371, 9.261, 19.318], [8.202, 0.546, 14.948], [5.99, 4.966, 12.814]]}, "run_times": ["melt and quench of 2 cells with the learned potential PET-MAD, 64 runs (171 atoms): 2,659 to 7,281 s each on 4 vCPUs (AMD EPYC, Intel Xeon).", "r²SCAN relaxation, 127 runs (171 atoms): 703 to 15,956 s each on 16 vCPUs (AMD EPYC, Intel Xeon).", "HSE06 single point, 4 runs (171 atoms): 905 to 3,491 s each on 16 vCPUs (AMD EPYC, Intel Xeon).", "r²SCAN relaxation, with no result as it passed its time limit: 21,604 s on 16 vCPUs (AMD EPYC)."]}